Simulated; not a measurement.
{"film": "amorphous In–Zn oxide (In:Zn = 5:1)", "atoms_in_a_cell": {"In": 60, "Zn": 12, "O": 102}, "method": "Plane-wave PAW calculations in our DFT code, on periodic amorphous cells of about 72 metal atoms, which a learned potential quenched and r²SCAN relaxed. The other methods are single points there, and the nuclei are at rest. DD-PBE0 has 1/ε∞ of exact exchange, and HISS is a double range-separated hybrid. DD-RSH-CAM has Thomas and Fermi's range here, counting the d shells, which isn't fitted to ε(q) as the published method's is. In the gaps that share is 0.244 and that range 1.27 Å⁻¹, while for ε∞ DD-PBE0's share is 1.11 over r²SCAN's ε∞ of the cell. The structures are from the one k-point (¼, ¼, ¼), and the levels and masses from a 2×2×2 mesh that includes Γ. Permittivities are by perturbation theory, with the field on a shifted 2×2×2 mesh. The middle of the smooth cutoff is at 540 eV, or 510 in the hybrids and 570 in TASK, and the ageing's trials were at 330.", "film's_making": "The film is modelled by 7 cubic, periodic and stoichiometric cells of 174 atoms, with no surface and no hydrogen of their own. A learned potential cooled each from a melt, at 30 K/ps from 1,900 to 700 K, at no pressure. Most compositions were cooled more slowly, but those like this one then tend to crystallise. 1 more of this film's cells was dropped for beginning to crystallise. r²SCAN relaxed the cells to zero pressure, though a cube keeps a shear stress of about 1 GPa, and aged them: it put a vacancy (neutral, and +2) or a proton at each O, or a hydride beside each metal atom, relaxed, undid that and relaxed again, and kept any form that was over 0.04 eV lower with no O–O or metal–metal bond. A wider search can still find lower ones. A sputtered or ALD film isn't made so, and its structure may differ.", "definitions": "The gap is from the highest filled level to the lowest empty one. The former is a localised tail state, so it isn't a Tauc gap. An edge's zero is the electrostatic potential within 0.5 Å of the O nuclei, less the free atom's, as a mean. It depends on the PAW datasets, so only changes between films in one method mean anything. Those aren't band offsets, since the zero moves with O's neighbours, as a core level does. The mass is the mean of three at the conduction band's minimum, with no carriers. The ions' part is harmonic and at fixed strain, and one soft mode can raise it greatly, so a film's is its cells' median. A metal atom is bonded to each O within 2.65 Å for In, 2.4 for Ga and 2.5 for Zn. The number of atoms that a state is spread over is the inverse of the sum of their shares' squares. Bragg strength is the mean of the three largest |⟨exp(ik·r)⟩|², and crystal-like atoms are counted by Steinhardt's q₆, each for the more ordered of the cations and the anions. A cell that passed 0.35 or 25% was dropped.", "known_errors": "In one cell of InGaZnO₄, Γ alone gave gaps within 0.05 eV (1.1%) of this mesh's in r²SCAN, TASK, HSE06, PBE0, DD-RSH-CAM and G₀W₀, and finer meshes raised r²SCAN's ε∞ by 0.4%. G₀W₀'s gap there, at Γ, was 21% wider from HSE06 than from r²SCAN. Before any ageing, eight cells of InGaZnO₄ that were three times as large had mean gaps at Γ 11 ± 4% narrower in r²SCAN and 7 ± 2% in HSE06 than eight of this size (with standard errors). So the gap isn't converged in size, probably since a larger cell holds a deeper tail state. In r²SCAN those cells were 1.3 ± 0.8% denser, and their mean bonds 0.1 to 0.2% longer. For ten cells drawn at random across the films, r²SCAN in VASP (at 600 eV, with its own PAW datasets) gave gaps at Γ 1.2 to 2.7% narrower than our DFT code's, and pressures of 0.8 to 1.1 GPa, which our DFT code's stiffnesses turn into 0.8 to 1.2% more volume. With harder datasets, at 750 eV and Γ alone, one of them had −0.6 GPa.", "lab_check": "Against measured films, r²SCAN's densities of InGaZnO₄, In₂O₃ and Ga₂O₃ were 2.3% off and the peaks of six bond lengths 0.9% (root mean squares), within our bars of 5 and 2%. Ten measured gaps, of eight compositions from In:Ga:Zn 1:0:1 to Ga₂O₃, were compared with the nearest of ours. On average HSE06's were 21% too narrow, which misses our bar of 15%, r²SCAN's 56%, TASK's 25% and those of G₀W₀ on r²SCAN 6%, while HISS's were 8% too wide, DD-PBE0's 9% and DD-RSH-CAM's 34%. A measured gap is an extrapolated onset, which leaves out the tail states that set these. HSE06's changes with composition were off by 18% of the measured changes (0.14 eV), within our bar of 50%. With no bar set, for InGaZnO₄ and Ga₂O₃ the root of DD-PBE0's ε∞ was 3 to 5% under the refractive index at 620 to 980 nm, and that ε∞ with the ions' part was 1 and 10% over the static permittivity. The masses and edges weren't checked.", "cell": 3, "structure_in_r²SCAN": {"cube's_side_Å": 13.2377, "positions_Å": ["In 13.142 2.666 1.006", "In 12.481 6.385 9.159", "In 7.530 13.148 0.792", "In 4.672 10.965 2.221", "In 8.060 5.730 3.917", "In 7.707 0.593 7.355", "In 9.732 1.539 4.245", "In 10.546 6.528 11.574", "In 7.469 6.075 8.948", "In 7.798 3.728 7.041", "In 12.495 9.742 11.200", "In 2.891 8.018 2.455", "In 1.704 6.189 6.918", "In 12.995 1.436 4.095", "In 10.727 1.208 7.254", "In 11.143 12.120 9.459", "In 5.771 5.403 1.786", "In 2.796 9.312 5.482", "In 4.636 5.611 4.991", "In 4.441 3.972 8.239", "In 8.142 10.472 2.692", "In 13.216 7.568 4.072", "In 5.911 8.222 3.531", "In 10.223 8.439 3.921", "In 2.736 4.915 0.392", "In 13.154 0.469 11.889", "In 12.317 9.265 7.073", "In 12.879 3.780 11.460", "In 2.258 5.626 10.550", "In 6.394 0.091 4.095", "In 0.258 1.798 8.829", "In 4.970 2.397 13.007", "In 7.472 8.309 11.012", "In 5.672 8.260 0.300", "In 10.746 13.048 1.348", "In 2.401 2.665 5.786", "In 7.237 2.788 2.635", "In 2.620 2.297 10.905", "In 2.373 9.181 12.378", "In 11.664 9.343 1.067", "In 0.566 12.211 6.702", "In 8.985 7.107 1.042", "In 9.738 8.979 8.973", "In 2.454 12.511 4.005", "In 8.193 3.776 12.721", "In 13.001 6.105 0.689", "In 3.515 2.480 2.708", "In 7.536 8.316 6.213", "In 7.888 12.180 10.027", "In 10.535 6.441 6.473", "In 9.046 11.384 6.125", "In 1.824 8.935 8.774", "In 10.965 4.545 3.171", "In 11.855 11.390 3.930", "In 1.763 11.787 10.171", "In 3.177 12.861 0.054", "In 1.308 4.747 3.490", "In 12.329 3.840 6.315", "In 8.966 10.600 12.515", "In 5.335 11.168 11.740", "Zn 4.543 7.693 10.418", "Zn 7.245 2.619 10.100", "Zn 0.781 11.283 1.081", "Zn 10.043 1.227 11.751", "Zn 4.538 10.818 8.460", "Zn 5.555 10.904 5.364", "Zn 10.455 3.179 9.631", "Zn 5.251 5.163 11.429", "Zn 4.933 0.386 9.841", "Zn 4.806 8.021 7.479", "Zn 3.259 0.733 7.783", "Zn 5.446 2.665 5.395", "O 9.497 8.958 2.026", "O 8.030 8.616 12.971", "O 1.337 6.802 9.021", "O 1.095 8.496 6.836", "O 1.646 3.600 1.795", "O 2.623 4.302 7.148", "O 5.173 6.275 13.212", "O 11.155 7.665 8.041", "O 6.978 12.294 5.941", "O 6.651 7.772 8.004", "O 5.561 4.337 6.457", "O 11.299 7.285 0.327", "O 4.177 9.407 3.750", "O 6.297 6.658 10.584", "O 8.978 5.771 12.620", "O 12.086 2.808 2.792", "O 11.492 10.100 9.057", "O 0.573 3.311 4.975", "O 4.122 5.503 9.632", "O 12.747 11.893 10.816", "O 11.774 1.912 10.792", "O 11.682 7.967 5.449", "O 9.104 3.526 3.681", "O 11.095 0.166 3.378", "O 9.015 9.530 7.083", "O 9.768 10.636 4.252", "O 9.073 12.294 8.216", "O 12.073 9.058 3.093", "O 5.434 1.906 3.586", "O 1.795 6.428 1.540", "O 11.399 4.935 10.329", "O 3.887 8.917 9.020", "O 1.351 0.667 10.203", "O 9.356 1.023 0.294", "O 9.817 6.250 2.809", "O 7.261 2.076 5.949", "O 10.899 9.988 12.478", "O 3.556 1.390 0.990", "O 0.988 5.394 12.246", "O 8.098 0.936 3.141", "O 12.041 4.269 0.151", "O 4.608 12.147 4.110", "O 2.530 11.709 2.048", "O 12.040 11.030 6.061", "O 9.127 11.624 1.133", "O 5.016 11.962 0.405", "O 0.972 2.336 12.405", "O 9.019 7.244 5.168", "O 3.516 12.446 8.901", "O 9.130 2.309 8.112", "O 9.037 7.239 10.004", "O 7.189 6.965 2.270", "O 4.161 0.891 11.627", "O 2.111 1.357 3.900", "O 3.689 9.065 0.825", "O 1.133 3.608 9.892", "O 11.454 2.028 5.479", "O 10.943 4.886 5.240", "O 12.157 11.391 1.784", "O 1.577 8.838 3.800", "O 9.027 2.851 11.033", "O 0.258 12.713 4.524", "O 12.238 0.885 0.454", "O 3.525 4.000 11.905", "O 11.854 2.885 8.134", "O 1.259 12.430 12.827", "O 3.588 7.160 6.246", "O 7.083 9.713 4.627", "O 3.916 2.156 9.170", "O 7.616 4.368 1.319", "O 1.054 10.941 8.327", "O 5.876 11.565 9.743", "O 9.775 12.695 10.912", "O 5.580 9.096 11.616", "O 2.232 11.326 5.691", "O 4.636 9.907 6.694", "O 6.328 3.506 11.698", "O 12.040 7.688 10.748", "O 4.105 1.621 6.320", "O 6.743 4.067 8.862", "O 6.748 12.012 2.488", "O 12.710 5.798 2.813", "O 8.820 5.476 7.419", "O 12.812 5.617 7.259", "O 9.448 0.223 5.912", "O 3.233 11.068 11.612", "O 7.343 11.951 12.164", "O 6.693 1.790 0.748", "O 6.370 6.916 5.112", "O 12.222 0.044 8.095", "O 1.364 1.091 7.118", "O 4.405 3.906 1.321", "O 3.012 7.368 11.545", "O 0.444 9.497 0.100", "O 6.854 0.843 9.336", "O 8.537 10.045 10.383", "O 3.291 4.035 4.243", "O 6.358 4.528 3.732", "O 4.420 6.653 3.042", "O 6.265 9.508 1.854", "O 1.230 9.595 10.627", "O 1.299 6.211 4.885"], "greatest_shear_stress_from_being_held_cubic_GPa": 1.8}, "network_in_r²SCAN": {"percent_of_atoms_by_their_number_of_bonds": {"In": {"4": 2, "5": 47, "6": 50, "7": 2}, "Zn": {"4": 67, "5": 33}, "O": {"3": 26, "4": 72, "5": 2}}, "bonds'_quartiles_Å": {"In–O": [2.102, 2.159, 2.226], "Zn–O": [1.973, 2.026, 2.076]}, "percent_of_linked_polyhedra_that_share": {"a corner": 70, "an edge": 30, "a face": 0}, "radius_of_a_cell's_widest_void_to_the_nuclei_Å": 2.5, "Bragg_strength": 0.18, "percent_of_crystal-like_atoms": 5, "mean_Bader_charges_e": {"In": 1.92, "Zn": 1.3, "O": -1.28}}, "edge_states_in_HSE06": {"highest_filled": {"atoms_that_it_is_spread_over": 14, "percent_on": {"In": 5, "Zn": 4, "O": 91}}, "lowest_empty": {"atoms_that_it_is_spread_over": 159, "percent_on": {"In": 42, "Zn": 6, "O": 52}}}, "warnings_on_these_values": ["permittivities: soft_polar_mode"], "values": {"gap, in eV": {"r²SCAN": 0.94, "TASK": 1.8, "HSE06": 1.91, "HISS": 2.8, "DD-PBE0": 2.54, "DD-RSH-CAM": 3.24, "G₀W₀ on r²SCAN": 2.11}, "valence edge against a reference at the O atoms, in eV": {"r²SCAN": -10.37, "TASK": -10.88, "HSE06": -11.1, "HISS": -12.12, "DD-PBE0": -11.47, "DD-RSH-CAM": -12.2}, "conduction edge against a reference at the O atoms, in eV": {"r²SCAN": -9.42, "TASK": -9.08, "HSE06": -9.19, "HISS": -9.32, "DD-PBE0": -8.93, "DD-RSH-CAM": -8.97}, "electron's effective mass, in m₀": {"r²SCAN": 0.192, "TASK": 0.243, "HSE06": 0.218}, "optical permittivity ε∞": {"r²SCAN": 4.56, "DD-PBE0": 4.13}, "ions' part of the static permittivity": {"r²SCAN": 11.2}, "density, in g/cm³": {"r²SCAN": 6.66}, "mean In–O bond, in Å": {"r²SCAN": 2.182}, "mean Zn–O bond, in Å": {"r²SCAN": 2.035}, "mean number of bonds of In": {"r²SCAN": 5.52}, "mean number of bonds of Zn": {"r²SCAN": 4.33}, "mean number of bonds of O": {"r²SCAN": 3.75}}, "ageing_in_r²SCAN": {"trials": 389, "of_which_lowered_the_cell": 1, "lower_forms_taken": 1, "each_cell's_fall_in_energy_eV": [0.09], "like_trials_afterwards_at_random_sites": 24, "falls_of_over_0.04_eV_in_those": []}, "note_on_the_runs": "A run of the ageing, or of its test, holds dozens to hundreds of relaxations, of which only the longest gives the steps and atoms below. A figure in a warning there is one run's.", "run_times": ["anneals by molecular dynamics, and relaxations with a learned potential, and not DFT, 3 runs (174 atoms): 136 to 1,115 s each on one shared H100.", "r²SCAN relaxation of the atoms and the volume, in our DFT code, 2 runs (174 atoms): 9 to 16 s each on one H200.", "r²SCAN relaxations that age the cell, in our DFT code, 2 runs (173 to 175 atoms): 257 to 1,216 s each on one H200.", "permittivities by perturbation theory, in r²SCAN and then DD-PBE0, in our DFT code (174 atoms): 186 s on one H200.", "single points in r²SCAN, TASK, HSE06, HISS, DD-PBE0, DD-RSH-CAM, with the search for lower states, in our DFT code (174 atoms): 217 s on one H200.", "G₀W₀ on r²SCAN, in our DFT code (174 atoms): 40 s on one H200.", "effective masses by perturbation theory, in r²SCAN, TASK and HSE06, in our DFT code (174 atoms): 28 s on one H200.", "r²SCAN relaxations that test the cell's ageing, in our DFT code (173 atoms): 125 s on one H200."]}